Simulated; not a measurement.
{"material": "amorphous Hf₆₅Si₃₀Zr₅ oxide", "family": "amorphous high-κ oxides", "design": {"base": "Hf", "second": "Zr", "second_percent": 5, "third": "Si", "third_percent": 30, "fourth": null, "fourth_percent": 0, "nitrogen": 0}, "nominal_atomic_percent": {"Hf": 21.67, "O": 66.67, "Si": 10.0, "Zr": 1.67}, "method": "The learned potential PET-MAD-S 1.6 cooled 6 melts of about 100 atoms (starting temperature 4300 to 4400 K) at 95 to 97 K/ps, with its pressure corrected to DFT's, to 45% of their starting temperature, and then to 300 K in a few ps. r²SCAN+rVV10 then relaxed each glass's atoms and volume at 0 K. Springs kept the hot anions from pairing. So fast a quench leaves more disorder than a real glass has, and the composition may really crystallise or unmix. VASP then calculated the cells in r²SCAN+rVV10 at one k-point, without spin. A cell counts as relaxed if no force is over 0.15 eV/Å. A learned potential proposes how the ions follow a strain or a field, and directions in which it slides are pinned. That can leave one cell's modulus a fifth too high. The moduli are Voigt's averages, an upper bound. Neighbours are counted within 1.32 times the cation's usual distance to its three nearest anions, and their means are over the cations. The mean bond length averages each kind of bond's median. The formation energy is from the elements' crystals and molecules, whose runs had their own cutoff and k-meshes, with no correction. The electrons' responses are plain r²SCAN's. The spectrum is of independent electrons on a finer mesh, with the empty bands raised by HSE06's shift. Tauc's line is fitted where α is 30,000 to 200,000 per cm, and no gap is given where it ends well below the cells' lowest transitions. The index is at 633 nm, from ε∞ in a finite field, with that spectrum's dispersion.", "check_against_measurements": {"summary": "Against measurements on dense films and bulk glasses of oxides and oxynitrides, this method's mean error, and its root-mean-square error in a change, were: density 1% low and 5% (45 cases); Young's modulus 18% low and 21% (29 cases); index 1% high and 3% (34 cases); dielectric constant κ 3% low and 37% (76 cases); Tauc gap 13% low and 23% (31 cases, and 1 with no value). Over amorphous materials of all sorts, they were 1% high and 2% for 50 bond lengths, and 1% high and 13% for 53 coordination numbers. No formation energy or thermal conductivity was compared.", "properties": {"density": {"bar": "met", "least_change_taken_as_resolved": "12%"}, "Young's modulus": {"bar": "missed, with an error in a change of 21% (23% among films), against a bar of 11% and 64% for predicting no change", "least_change_taken_as_resolved": "26%"}, "refractive index": {"bar": "missed, with an error in a change of 4.1% among films, against a bar of 3.5% and 19% for predicting no change", "least_change_taken_as_resolved": "7%"}, "dielectric constant κ": {"bar": "missed, with an error in a change of 37% (45% among films), against a bar of 15% and 90% for predicting no change", "least_change_taken_as_resolved": "57%"}, "Tauc gap": {"bar": "missed, with an error in a change of 23%, against a bar of 9% and 39% for predicting no change", "least_change_taken_as_resolved": "26%"}, "mean bond length": {"bar": "missed, with an error in a change of 2.7% among films, against a bar of 2% and 22% for predicting no change", "least_change_taken_as_resolved": "4%"}, "mean coordination number": {"bar": "missed, with an error in a change of 13% (15% among films), against a bar of 10% and 69% for predicting no change", "least_change_taken_as_resolved": "17%"}}}, "density_g_per_cm3": {"mean": 7.059, "standard_error": 0.066, "cells": 6}, "youngs_modulus_gpa": {"mean": 115.643, "standard_error": 4.463, "cells": 6}, "refractive_index": {"mean": 1.928, "standard_error": 0.011, "cells": 4}, "static_dielectric_constant": {"mean": 13.697, "standard_error": 0.313, "cells": 4}, "tauc_gap_ev": {"mean": 5.606, "standard_error": 0.047, "cells": 4}, "mean_coordination": {"mean": 5.655, "standard_error": 0.055, "cells": 6}, "mean_bond_length_angstrom": {"mean": 2.009, "standard_error": 0.003, "cells": 6}, "formation_energy_ev_per_atom": {"mean": -3.463, "standard_error": 0.005, "cells": 6}, "reuss_lower_bound_on_youngs_modulus_gpa": 103.964, "neighbours": {"Hf": {"O": {"number": 6.3, "median_distance_angstrom": 2.11}}, "O": {"Hf": {"number": 2.047, "median_distance_angstrom": 2.11}, "Si": {"number": 0.615, "median_distance_angstrom": 1.633}, "Zr": {"number": 0.165, "median_distance_angstrom": 2.15}}, "Si": {"O": {"number": 4.1, "median_distance_angstrom": 1.633}}, "Zr": {"O": {"number": 6.6, "median_distance_angstrom": 2.15}}}, "spectrum": {"note": "Near and below the gap it includes the defect states that so fast a quench leaves.", "photon_energy_ev": [4.6, 5.1, 5.6, 6.1, 6.6, 7.1, 7.6, 8.1, 8.6], "epsilon_2": [0.0, 0.001, 0.07, 0.267, 0.967, 1.954, 2.983, 3.798, 4.183]}, "notes_on_the_results": {"remarks": ["HSE06's highest filled and lowest empty levels at Γ, which may be a defect's, lie 5.54, 5.60, 5.19, 5.20 eV apart in the cells. It puts the six levels on each side of the gap 1.14 eV further apart, on average, than r²SCAN does.", "Tauc's line is fitted to the cells' mean r²SCAN spectrum of independent electrons, raised by that much, where α is 30,000 to 200,000 cm⁻¹. α first reaches 10,000 cm⁻¹ at 5.70 eV and 100,000 cm⁻¹ at 6.50 eV.", "The cells' own indices are 1.910, 1.916, 1.959, 1.927, and those cells' mean density is 7.132 g/cm³."]}, "run_times": ["melt and quench on the learned potential PET-MAD-S 1.6 (with VASP's single points, to correct its pressure), 6 runs (99 to 102 atoms): 4,678 to 14,401 s each on 4 vCPUs (AMD EPYC, Intel Xeon).", "r²SCAN+rVV10 relaxation in VASP, 6 runs (99 to 102 atoms): 303 to 922 s each on 16 vCPUs (AMD EPYC).", "r²SCAN response to a field in VASP, 4 runs (99 to 102 atoms): 1,074 to 2,353 s each on 16 vCPUs (AMD EPYC, Intel Xeon).", "r²SCAN+rVV10 force constants in VASP, 4 runs (99 to 102 atoms): 677 to 949 s each on 16 vCPUs (AMD EPYC, Intel Xeon).", "r²SCAN+rVV10 elastic constants in VASP, 6 runs (99 to 102 atoms): 708 to 2,292 s each on 16 vCPUs (AMD EPYC, Intel Xeon).", "HSE06 levels in VASP, 4 runs (99 to 102 atoms): 202 to 270 s each on 16 vCPUs (AMD EPYC).", "r²SCAN optical spectrum in VASP, 4 runs (99 to 102 atoms): 553 to 945 s each on 16 vCPUs (AMD EPYC, Intel Xeon)."]}